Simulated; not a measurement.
{"formula": "K2BiCrSe4", "space_group": "P2/m", "property": "orbital make-up of the electronic states", "method": {"name": "r²SCAN+rVV10, with Löwdin's projections of the states", "program": "our DFT code", "known_error": "In our tests on 61 crystals, our DFT code and VASP agreed within 0.05 eV on a centre and 1 point on a share nine times in ten, but another choice of orbitals often changes a share by 10 to 60% of itself, and typically moves a centre by 0.1 eV, or by 0.3 for an early metal's d and 0.7 for a metal's p."}, "notes": ["Our DFT code projects the states on free atoms' orbitals, made orthogonal by Löwdin's method, and our own script averages over energy, so counts and shares are approximate.", "A shell's centre is the mean energy of the middle 80% of its filled states, over all its element's atoms, and its marks are the means around their 10% and 90% points. Its count includes its share of the bonds, so a formally empty shell has one too.", "Energies are from the valence-band top, and states are counted down to −17 eV. A shell may have gaps between its marks, so its centre is a mean and needn't be a level. Weight in a distant band can pull a mark far out, and the centre too.", "The shares of the highest filled and the lowest empty state are means over any states that are degenerate with them. Those within 0.3 eV can differ, since a flatter band nearby can outweigh that state.", "The rest of the states lies in shells that aren't named, such as most elements' outer s, or in no orbital, as between the atoms. Most metals' empty p shells aren't projected on, so their neighbours' counts and shares take in part of that weight.", "These states are calculated without spin–orbit coupling, which would split Bi 6p and Se 4p.", "The remaining notes are on the crystal's structure and ground state.", "Without a U, the gap in r²SCAN+rVV10 of a compound with moments on an open d shell can be several times too narrow.", "r²SCAN+rVV10 can choose the wrong magnetic order, or give one to a crystal that really has none."], "structure": {"cell": {"a": 7.08, "b": 4.029, "c": 7.855, "beta": 107.03}, "sites": [["K", "1a", 0, 0, 0], ["K", "1e", 0.5, 0.5, 0], ["Bi", "1f", 0, 0.5, 0.5], ["Cr", "1g", 0.5, 0, 0.5], ["Se", "2m", 0.2662, 0, 0.7045], ["Se", "2n", 0.2983, 0.5, 0.3113]], "relaxed_in": "r²SCAN+rVV10", "starting_structure": "a calculated one from the Alexandria database"}, "values": {"filled_shells": {"K 3p": {"electrons_per_atom": 6.0, "centre_eV": -14.03, "lower_mark_eV": -14.4, "upper_mark_eV": -13.4}, "Bi 6s": {"electrons_per_atom": 2.0, "centre_eV": -9.98, "lower_mark_eV": -13.5, "upper_mark_eV": -2.5}, "Bi 6p": {"electrons_per_atom": 2.3, "centre_eV": null, "lower_mark_eV": null, "upper_mark_eV": -1.9}, "Cr 3d": {"electrons_per_atom": 4.6, "centre_eV": -2.15, "lower_mark_eV": -3.8, "upper_mark_eV": -1.1}, "Se 4p": {"electrons_per_atom": 4.8, "centre_eV": -2.27, "lower_mark_eV": -4.1, "upper_mark_eV": -0.7}}, "shares_within_0.3_eV_of_the_valence_band_top_percent": {"Se 4p": 77, "Bi 6s": 11, "Cr 3d": 8, "Bi 6p": 1, "the rest": 3}, "shares_within_0.3_eV_of_the_conduction_band_bottom_percent": {"Cr 3d": 51, "Se 4p": 34, "Bi 6p": 2, "the rest": 12}, "shares_of_the_highest_filled_state_percent": {"Se 4p": 82, "Bi 6s": 14, "the rest": 4}, "shares_of_the_lowest_empty_state_percent": {"Cr 3d": 55, "Se 4p": 28, "Bi 6p": 1, "the rest": 16}}, "ground_state": {"method": "r²SCAN+rVV10", "program": "our DFT code", "energy_above_hull_meV_per_atom": 61, "magnetic_order": "antiferromagnetic"}, "notes_on_the_results": {"notes": ["Part of Bi 6p lies far down, among the s bands, which pull its lower mark down to −11.2 eV, and can pull its centre too, which comes out at −4.12 eV, so neither is given as a value.", "The highest energy at which K 3p holds most of the states is −13.40 eV, with no empty range between that and the next filled states."]}, "run_times": {"this_property": ["Our DFT code, r²SCAN+rVV10 single point with density of states (16 atoms, 84 k-points, 490-point k-mesh for the density of states, spin-polarised): 3.1 min on 16 vCPUs (Intel Xeon)."]}}